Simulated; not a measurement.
{"title": "A matched pair for the selective deposition of Mo: MoO₂Cl₂, with PhCOOH as the inhibitor, on Mo(110) and on Si₃N₄", "precursor": "MoO₂Cl₂ [dichlorodioxomolybdenum]", "inhibitor": "PhCOOH [benzoic acid]", "series": ["Selective deposition: MoO₂Cl₂ [dichlorodioxomolybdenum], after each inhibitor, on two surfaces. The first is bare Mo(110), and the second is amorphous Si₃N₄ with 4.3 NH₂ and 4.3 NH per nm²"], "method": "Plane-wave PAW DFT, on periodic slabs. Learned potentials quenched any glass and proposed the poses and paths, and r²SCAN+rVV10 refined the lowest, so it gives the structures, bond lengths and charges. The other functionals' energies are single points on those structures, with hybrids only where the slab has a gap. A lower pose or path may exist, and only a few sorts of first reaction were searched. On a layer those were up to three sorts at what is left of the surface, and one attack on the inhibitor.", "known_errors": "Such calculations failed our test of whether they predict a measured selectivity. A kinetic rule, which we fixed beforehand, turned their energies into a call of growth on one surface, on the other, or with no selectivity. It was right for 22 of 50 published cases (44%), where always saying “no selectivity” is right for 25. Of the 25 selective cases it got 6 and had 3 backwards, and it called 9 of the other 25 selective. Where all the functionals agreed it was right for 19 of 38. On 24 further cases it got 11, as does that same guess. This tests the slabs, the energies and that rule together, and says nothing of any one energy's accuracy. The simpler comparisons of rates that are given here weren't tested themselves, and neither they nor the methods' agreement should be read as a forecast of whether or where a film grows. Each surface is one small, ideal patch, which is taken to stay as it is. A rate is that of the most reactive site that was found, however scarce, so a face with few such sites can seem as reactive as one with many. Steps, grain boundaries, dirt, later reactions, the precursor's decomposition in the gas and the growth of nuclei are left out, so a ratio of first steps' rates isn't a film's selectivity. This method's transition states missed our check against measurements: r²SCAN+rVV10 put 18 of 19, mostly of small molecules on silicon and metals, lower against the gas than experiments do, and was off by 0.38 eV on average (76% of their mean size, or 3.7 decades in a rate at 250 °C), and rev-vdW-DF2 by 0.30 eV (59%). A second check judged r²SCAN+rVV10's mean errors by pass marks that we fixed beforehand. Its measurements are mostly of small molecules, and its desorptions mostly of weakly bound ones, near 200 K. The 55 free-energy barriers to desorption from metals were 22% off, mostly too high, which passes, but is no better than guessing one value for all (rev-vdW-DF2 was 30% off, mostly too low, and misses). Without Au and Ag r²SCAN+rVV10's error is 32%, which would miss. The 31 on bare oxides and graphite were 18% off, which passes (rev-vdW-DF2 was 29% off, and misses). The 20 prefactors of desorption were 1.5 decades off, mostly too high, which only just passes, but is no better than guessing one value for all. The 16 free-energy barriers to a first reaction on metals were 26% off, mostly too low, which misses (rev-vdW-DF2 was 26% off, mostly too low, and misses). The 14 free-energy barriers to a layer's decomposition on metals were 51% off, mostly too high, which misses, and is no better than guessing one value for all (rev-vdW-DF2 was 50% off, and misses). The worst was four times too high, in a perfect layer that left its fragments no free site, and 3 more layers gave no value. The 10 chances that a precursor reacts at a collision were 4.2 decades off, too high in 8, which misses, and is no better than guessing one value for all (rev-vdW-DF2 was 4.0 decades off, too high in 8, and misses). About half of those references are our estimates from the dose that saturates a face, whereas the calculation is for its best site. The 12 chances that H₂ or CH₄ reacts at a collision with a metal were 1.6 decades off, too high in 12, which passes (rev-vdW-DF2 was 1.0 decades off, too high in 10, and passes). The 43 full layers' densities were 27% off, which misses. On metals the outcome was right for 42 of 43 molecules that react on heating, and 18 of 27 that leave whole, which misses. Another 5 of its slowest cases hadn't ended. No rate was checked for a precursor of Mo, Ru or Hf, on a native oxide, or for any precursor on a layer. The Si₃N₄ slab isn't in its lowest form. The values here count from the slab as it was prepared, unless they say otherwise.", "definitions": "Energies are electronic ones, in eV, with no zero-point term. A binding energy, a top and a reaction energy count from the surface and the molecule apart, and are negative where they lie lower. A reaction's top is its highest saddle, or what stands in for one, and its products may lie higher still. Its barrier is that top above the whole molecule's bound state, as it's given. No barrier was searched between that state and the gas or a path's start, so the desorption barrier is taken as the binding's size. A reaction's values are those of the site where its path was followed, and its product may lie lower at another. A table of the fastest reaction's rates takes each method's own fastest at each temperature. But on a layer each reaction's way in from the gas was followed too, and gives the top where it's the harder step. A layer's loss counts from the intact layer, with any co-reactant apart. It's that of one of the better-held molecules, so a weaker one may go sooner, and the last ones later. A method that has no value for it is given r²SCAN+rVV10's in the fates. Those and the uptakes are a freshly dosed layer's, before any co-reactant. A star marks what is bound to the surface, and ·H a molecule or ligand that has taken up a hydrogen.", "rates": {"about": "Rates are by transition-state theory, from each named method's energies on r²SCAN+rVV10's structures, with a value for each temperature. The spread is the range of the methods' logarithms. rev-vdW-DF2 and optB88-vdW are close kin, so their agreement shows little. Gases are ideal, with their translation, rigid rotation, symmetry number and spin. Calculated vibrations are r²SCAN+rVV10's harmonic ones, of the whole molecule and of the surface's light atoms that it engages. A small imaginary one counts as real, and any under 50 cm⁻¹ is raised to that. Vibrations from the clean face are r²SCAN+rVV10's harmonic ones for the same sort of state without the inhibitor, so they leave out any entropy that crowding takes. Estimated vibrations come from a rule of ours, which turns a gas's rigid motions into soft vibrations and is fitted to calculated ones, so their prefactors are only typical ones. On 919 calculated states, most of them outside that fit, it misses the free energy's thermal part by 12% on average (about 13-fold in a rate at 280 °C), and by far more with bulky ligands, so it's shifted to match a like calculated state where there is one. Every site is taken to cover 0.2 nm², to match the calculated one, to ignore its neighbours and to trap each molecule that strikes it while it's empty. Desorption follows from that by detailed balance. “At once” marks a constant over kT/h, about 10¹³ s⁻¹, where this theory fails and no spread is given. A reaction's rate is how fast an unreacted site is converted for good, if that were its only reaction. A product can fall back until its by-product leaves, or until a further step uses it up, which is assumed to take a second. Only the time that a site spends unreacted is counted, so a rate can exceed that step's. A reaction with no barrier, whose product lies below the bound molecule, is taken straight from the gas, with no wait as that molecule, so its rate is an upper limit. A layer's group that leaves as a molecule counts as lost only once it's in the gas. An H atom that splits off an arriving molecule on a metal is assumed not to return. The rate includes the wait for a molecule, so it can't exceed the collisions, and methods that all reach that limit may still differ on the barrier. Tunnelling, other conformers and a weakly bound molecule's free gliding are left out, so the spread isn't the whole error. These are single steps on an ideal face, and not rates of growth.", "celsius": [250, 400, 550], "pressures_Pa": {"inhibitor": 100}}, "surfaces": {"Mo(110)": {"is": "bare Mo(110)", "work_function_eV": {"r²SCAN+rVV10": 4.74}}, "Si₃N₄": {"is": "amorphous Si₃N₄ with 4.3 NH₂ and 4.3 NH per nm²", "note": "This is one patch of 1.2 nm² of one glass, whose sites differ from each other and from other patches'. Its top has tetrahedra that share an edge, which may be unusually reactive.", "slab's_band_edges_from_the_vacuum_eV": {"r²SCAN+rVV10": {"highest_filled": -4.53, "lowest_empty": -0.76}, "HSE06-D3(BJ)": {"highest_filled": -5.15, "lowest_empty": -0.75}}}}, "precursor_on_the_clean_surfaces": {"Mo(110)": {"cell": "1.12 nm², 64 atoms before the gas, 3×3 k-points and 540 eV", "doubts": ["Some of these results are doubtful; see the notes after them."], "whole_molecule": {"held_by": "4 bonds between its Mo and the face's Mo, 4 bonds between its O and the face's Mo and 5 bonds between its Cl and the face's Mo", "shortest_distances_Å": {"its Mo to the face's Mo": 2.39, "its O to the face's Mo": 1.91, "its Cl to the face's Mo": 2.51}, "its_most_stretched_bond": "Mo–Cl, by 27%", "bader_charge_of_the_bound_molecule_e": -2.42, "binding_energy_eV": {"r²SCAN+rVV10": -5.06, "rev-vdW-DF2": -4.54, "optB88-vdW": -4.52, "spread": "0.54 eV (11%)"}, "vibrations": "calculated", "desorption": {"log10_prefactor_per_second_at_400_C": 17.6, "log10_rate_constant_per_second": {"r²SCAN+rVV10": [-30.1, -19.5, -12.7], "rev-vdW-DF2": [-25.1, -15.5], "optB88-vdW": [-24.9, -15.4, -9.4]}}}, "fastest_reaction_by_r²SCAN+rVV10_at_400_C": {"equation": "MoO₂Cl₂ → MoO₂Cl* + Cl*", "doubts": ["Some of these results are doubtful; see the notes after them."], "sort": "scission of its Mo–Cl bond", "bader_charge_of_the_gas's_atoms_at_its_end_e": -2.71, "reaction_energy_eV": {"r²SCAN+rVV10": -5.98, "rev-vdW-DF2": -5.35, "optB88-vdW": -5.3, "spread": "0.68 eV (11%)"}, "vibrations": "calculated", "notes_on_the_results": {"doubts": ["No barrier was found on the path to its product, so its rate is an upper limit.", "Its reaction energy is that of a lower form of the product, to which no way was calculated."]}}, "other_reactions": [{"equation": "MoO₂Cl₂ → MoOCl* + O* + Cl*, in which further bonds part too", "doubts": ["Some of these results are doubtful; see the notes after them."], "r²SCAN+rVV10": {"reaction_energy_eV": -6.15}, "notes_on_the_results": {"doubts": ["Another proposed path, which might be lower, came to nothing in DFT.", "One of its bonds parts where no saddle was located, so its saddle is that of another stage.", "Bonds other than its own changed too, and the energies include that."]}}], "notes_on_the_results": {"doubts": ["The bound molecule has a bond far longer than in the gas (Mo–Cl, by 27%), so it's only loosely called whole.", "The single point of the bound molecule has a force of 0.18 eV/Å, where the run that made its structure had 0.02. That run had no spin, and the single point has moments."]}}, "Si₃N₄": "It isn't given here."}, "inhibitor_on_the_clean_surfaces": {"Mo(110)": {"cell": "1.12 nm², 64 atoms before the gas, 3×3 k-points and 540 eV", "whole_molecule": {"held_by": "12 bonds between its C and the face's Mo and 2 bonds between its O and the face's Mo", "shortest_distances_Å": {"its C to the face's Mo": 2.19, "its O to the face's Mo": 2.07}, "its_most_stretched_bond": "O–C, by 9%", "bader_charge_of_the_bound_molecule_e": -1.68, "binding_energy_eV": {"r²SCAN+rVV10": -4.24, "rev-vdW-DF2": -3.78, "optB88-vdW": -3.52, "spread": "0.72 eV (17%)"}, "vibrations": "calculated", "desorption": {"log10_prefactor_per_second_at_400_C": 19.5, "log10_rate_constant_per_second": {"r²SCAN+rVV10": [-21.6, -12.4, -6.6], "rev-vdW-DF2": [-17.1, -8.9, -3.8], "optB88-vdW": [-14.7, -7.0, -2.2], "spread": [6.9, 5.4, 4.4]}}}, "fastest_reaction_by_r²SCAN+rVV10_at_400_C": {"equation": "PhCOOH → C₇H₅O₂* + H*, by O–H scission", "sort": "scission of its O–H bond", "lengths_at_its_top_Å": {"O–H, parting": 1.26}, "bader_charge_of_the_gas's_atoms_at_its_end_e": -2.44, "vibrations": "calculated", "log10_prefactor_per_second_at_400_C": 13.0}, "other_reactions": [{"equation": "PhCOOH → C₇H₅O₂* + H*, by C–H scission"}]}, "Si₃N₄": {"cell": "1.16 nm², 105 atoms before the gas, 1×1 k-points and 540 eV", "whole_molecule": {"held_by": "1 hydrogen bond between its H and the face's N and 2 hydrogen bonds between its O and the face's H", "shortest_distances_Å": {"its H to the face's N": 1.52, "its O to the face's H": 1.91}, "its_most_stretched_bond": "O–H, by 11%", "bader_charge_of_the_bound_molecule_e": -0.1, "binding_energy_eV": {"r²SCAN+rVV10": -1.18, "rev-vdW-DF2": -1.09, "optB88-vdW": -1.27, "HSE06-D3(BJ)": -1.24, "ωB97M-V": -1.13, "spread": "0.18 eV (15%)"}, "vibrations": "calculated", "desorption": {"log10_prefactor_per_second_at_400_C": 18.1, "log10_rate_constant_per_second": {"r²SCAN+rVV10": [7.4, 9.8, 11.3], "rev-vdW-DF2": [8.2, 10.5, 11.8], "optB88-vdW": [6.5, 9.1, 10.7], "HSE06-D3(BJ)": [6.8, 9.4, 10.9], "ωB97M-V": [7.8, 10.1, 11.6], "spread": [1.7, 1.4, 1.1]}}}, "fastest_reaction_by_r²SCAN+rVV10_at_400_C": {"equation": "NH₂* + PhCOOH → C₇H₅O₂* + NH₃", "sort": "condensation of its O–H with the face's N–H group", "lengths_at_its_top_Å": {"O–H, parting": 2.55, "H–N, forming": 1.01, "Si–O, forming": 1.71}, "desorption_barrier_of_the_by_product_eV": {"r²SCAN+rVV10": 0.59, "rev-vdW-DF2": 0.54, "optB88-vdW": 0.57, "HSE06-D3(BJ)": 0.58, "ωB97M-V": 0.54, "spread": "0.05 eV (8%)"}, "vibrations": "calculated", "log10_prefactor_per_second_at_400_C": 12.8}, "other_reactions": [{"equation": "PhCOOH → C₇H₅O₂* + H*", "notes_on_the_results": {"doubts": ["No barrier was found.", "At 400 °C its product mostly falls back."]}}, {"equation": "PhCOOH → C₇H₅O₂* + H*, by O–H scission, opening one of the face's Si–N bonds", "doubts": ["Some of these results are doubtful; see the notes after them."], "notes_on_the_results": {"doubts": ["At 400 °C its product mostly falls back.", "One of its bonds parts where no saddle was located, so its saddle is that of another stage."]}}]}}, "inhibitor_layers": {"Mo(110)": {"form": "a layer of C₇H₅O₂ from PhCOOH, held by O–Mo and C–Mo bonds (PhCOOH → C₇H₅O₂* + ½ H₂)", "molecules_in_the_cell": 3, "molecules_per_nm2": 2.0, "height_Å": 2.8, "bonds_to_the_face": {"O–Mo": {"for_each_molecule": 3.0, "mean_Å": 2.2}, "C–Mo": {"for_each_molecule": 12.3, "mean_Å": 2.47}}, "share_of_the_face_hidden_from_above": 0.86, "widest_opening_from_above_Å": 2.1, "widest_opening_with_one_missing_Å": 7.2, "energy_of_adding_the_first_eV": {"r²SCAN+rVV10": -4.79, "rev-vdW-DF2": -4.42, "optB88-vdW": -4.21, "spread": "0.58 eV (12%)"}}, "Si₃N₄": {"form": "a layer of C₇H₅O₂ from PhCOOH, held by O–Si bonds, in place of some of the face's NH₂ (PhCOOH + NH₂* → C₇H₅O₂* + NH₃)", "molecules_in_the_cell": 5, "molecules_per_nm2": 4.3, "height_Å": 5.5, "bonds_to_the_face": {"O–Si": {"for_each_molecule": 1.0, "mean_Å": 1.67}}, "hydrogen_bonds": {"the face's N–H to its O": {"for_each_molecule": 0.4, "mean_Å": 2.0}}, "share_of_the_face_hidden_from_above": 0.97, "widest_opening_from_above_Å": 0.7, "widest_opening_with_one_missing_Å": 2.5, "face's_protons_left_in_the_cell": {"N–H": 5}, "energy_of_adding_the_first_eV": {"r²SCAN+rVV10": -0.93, "rev-vdW-DF2": -0.85, "optB88-vdW": -1.02, "HSE06-D3(BJ)": -0.96, "ωB97M-V": -1.01, "spread": "0.17 eV (18%)"}, "loss_by_heat": {"equation": "C₇H₅O₂* + H* → PhCOOH", "doubts": ["Some of these results are doubtful; see the notes after them."], "reaction_energy_with_the_by_product_in_the_gas_eV": {"rev-vdW-DF2": 3.15, "HSE06-D3(BJ)": 3.49, "ωB97M-V": 3.85}, "vibrations": "calculated", "log10_rate_per_molecule_per_second": {"r²SCAN+rVV10": [-14.4, -7.0, -2.4], "rev-vdW-DF2": [-3.9, -0.2], "optB88-vdW": [-14.5, -7.0, -2.4], "HSE06-D3(BJ)": [-13.6, -6.4, -2.0], "ωB97M-V": [-17.1, -9.0, -4.0]}, "notes_on_the_results": {"doubts": ["Its saddle is very loose, or another motion's.", "The layer is crowded, in that its weakest molecule gains 0.3 eV less than a lone one in r²SCAN+rVV10. Any one molecule's loss can relieve that, so a fast loss may only thin the layer."]}}}}, "precursor_on_a_full_layer": {"Mo(110)": {"cell": "1.54 nm², with 130 atoms in the slab and its layer, 2×2 k-points and a cutoff of 540 eV", "doubts": ["Some of these results are doubtful; see the notes after them."], "not_searched": ["The products of scission of its Mo–Cl bond didn't keep their bonds as DFT relaxed them.", "The products of scission of its Mo–O bond didn't keep their bonds as DFT relaxed them."], "whole_molecule": {"held_by": "bonding of its Mo to the face's Mo, bonding of its O to the face's Mo and bonding of its Mo to an inhibitor's C", "shortest_distances_Å": {"its O to the face's Mo": 2.02, "its Mo to the face's Mo": 2.59}, "height_of_its_Mo_above_the_undisturbed_layer's_highest_heavy_atom_Å": -0.2, "bader_charge_of_the_bound_molecule_e": -2.0, "binding_energy_eV": {"rev-vdW-DF2": -1.7, "optB88-vdW": -1.64}, "vibrations": "estimated", "desorption": {"log10_prefactor_per_second_at_400_C": 18.2, "log10_rate_constant_per_second": {"rev-vdW-DF2": [2.8, 6.3, 8.4], "optB88-vdW": [3.4, 6.7, 8.8]}}}, "notes_on_the_results": {"doubts": ["The search took the layer to a lower form. Relaxed alone in r²SCAN+rVV10, it lies 0.26 eV lower for the bound precursor, and that energy counts from it. No barrier to the layer's change was calculated."]}}, "Si₃N₄": {"cell": "1.16 nm², with 160 atoms in the slab and its layer, 1×1 k-points and a cutoff of 540 eV", "doubts": ["Some of these results are doubtful; see the notes after them."], "whole_molecule": {"held_by": "no bond or hydrogen bond, going by distances", "shortest_distances_Å": {"its Mo to an inhibitor's H": 3.23}, "height_of_its_Mo_above_the_undisturbed_layer's_highest_heavy_atom_Å": 1.5, "bader_charge_of_the_bound_molecule_e": -0.02, "binding_energy_eV": {"r²SCAN+rVV10": -0.42, "rev-vdW-DF2": -0.34, "optB88-vdW": -0.51, "HSE06-D3(BJ)": -0.5, "spread": "0.17 eV (40%)"}, "vibrations": "estimated", "desorption": {"log10_rate_constant_per_second": {"r²SCAN+rVV10": ["at once", "at once", "at once"], "rev-vdW-DF2": ["at once", "at once", "at once"], "optB88-vdW": [12.9, "at once", "at once"], "HSE06-D3(BJ)": [12.9, "at once", "at once"]}}}, "fastest_reaction_by_r²SCAN+rVV10_at_400_C": {"equation": "N–H* + MoO₂Cl₂ → N–MoO₂Cl* + HCl", "doubts": ["Some of these results are doubtful; see the notes after them."], "sort": "exchange of its Cl with the face's N–H", "lengths_at_its_top_Å": {"N–H, parting": 1.52, "H–Cl, forming": 1.42, "Mo–N, forming": 1.98}, "reaction_energy_with_the_by_product_in_the_gas_eV": {"rev-vdW-DF2": 1.73, "optB88-vdW": 1.6, "HSE06-D3(BJ)": 1.44}, "vibrations": "estimated", "log10_prefactor_per_second_at_400_C": 12.4, "notes_on_the_results": {"doubts": ["Its saddle wasn't followed down to the reactants and the products.", "In the learned potential its products didn't keep the equation's bonds while they lay together on the surface, so only their energy apart is given."]}}, "other_reactions": [{"equation": "[C₇H₅O₂]* + MoO₂Cl₂ → Cl* + [C₇H₅O₂]MoO₂Cl, where the inhibitor's group is in square brackets", "doubts": ["Its way in between the inhibitors wasn't followed all the way from the gas, and may have a higher point."], "r²SCAN+rVV10": {"reaction_energy_with_the_by_product_in_the_gas_eV": 0.57}}], "notes_on_the_results": {"doubts": ["D3's coefficients for Mo switch near these structures, by a step of about 0.08 eV for each such atom, so HSE06-D3(BJ)'s values are less sure."]}}}, "precursor_on_a_layer_with_one_molecule_missing": {"Mo(110)": {"cell": "1.54 nm², with 116 atoms in the slab and its layer, 2×2 k-points and a cutoff of 540 eV", "not_searched": ["No further reaction was searched, since in the learned potential the precursor reacts freely with the face itself."], "whole_molecule": {"held_by": "bonding of its Mo to the face's Mo, bonding of its O to the face's Mo and bonding of its Cl to the face's Mo", "shortest_distances_Å": {"its O to the face's Mo": 2.04, "its Mo to the face's Mo": 2.29}, "height_of_its_Mo_above_the_undisturbed_layer's_highest_heavy_atom_Å": -0.5, "bader_charge_of_the_bound_molecule_e": -2.51, "binding_energy_eV": {"r²SCAN+rVV10": -5.67, "rev-vdW-DF2": -5.09, "optB88-vdW": -5.09, "spread": "0.58 eV (10%)"}, "vibrations": "estimated", "desorption": {"log10_prefactor_per_second_at_400_C": 18.2, "log10_rate_constant_per_second": {"r²SCAN+rVV10": [-35.4, -23.4, -15.9], "rev-vdW-DF2": [-29.8, -19.1, -12.3], "optB88-vdW": [-29.8, -19.1, -12.3], "spread": [5.6, 4.3, 3.6]}}}, "fastest_reaction_by_r²SCAN+rVV10_at_400_C": {"equation": "MoO₂Cl₂ → MoO₂Cl* + Cl*", "doubts": ["Some of these results are doubtful; see the notes after them."], "sort": "scission of its Mo–Cl bond", "reaction_energy_eV": {"r²SCAN+rVV10": -5.65, "rev-vdW-DF2": -5.11, "optB88-vdW": -5.09, "spread": "0.56 eV (10%)"}, "vibrations": "from the clean face and estimated", "notes_on_the_results": {"doubts": ["No barrier was found on the path to its product. By r²SCAN+rVV10 at 400 °C its product mostly falls back, so its rate rests on the assumed further step, and would be higher if that is quicker, as when its parts move apart on the metal or one of them desorbs.", "That nothing hinders its way from the gas is the learned potential's finding alone."]}}}, "Si₃N₄": {"cell": "1.16 nm², with 149 atoms in the slab and its layer, 1×1 k-points and a cutoff of 540 eV", "whole_molecule": {"held_by": "no bond or hydrogen bond, going by distances", "shortest_distances_Å": {"its Mo to an inhibitor's H": 2.98}, "height_of_its_Mo_above_the_undisturbed_layer's_highest_heavy_atom_Å": -0.5, "bader_charge_of_the_bound_molecule_e": -0.04, "binding_energy_eV": {"r²SCAN+rVV10": -0.62, "rev-vdW-DF2": -0.52, "optB88-vdW": -0.76, "HSE06-D3(BJ)": -0.76, "spread": "0.24 eV (39%)"}, "vibrations": "estimated", "desorption": {"log10_prefactor_per_second_at_400_C": 16.4, "log10_rate_constant_per_second": {"r²SCAN+rVV10": [11.8, 12.8, "at once"], "rev-vdW-DF2": [12.8, "at once", "at once"], "optB88-vdW": [10.4, 11.8, 12.6], "HSE06-D3(BJ)": [10.5, 11.9, 12.7], "spread": [2.4, null, null]}}}, "fastest_reaction_by_r²SCAN+rVV10_at_400_C": {"equation": "N–H* + MoO₂Cl₂ → N–MoO₂Cl* + HCl", "doubts": ["Some of these results are doubtful; see the notes after them."], "sort": "exchange of its Cl with the face's N–H", "lengths_at_its_top_Å": {"N–H, parting": 1.48, "Mo–Cl, parting": 2.96, "Mo–N, forming": 1.98}, "reaction_energy_with_the_by_product_in_the_gas_eV": {"r²SCAN+rVV10": 0.13, "rev-vdW-DF2": 0.25, "optB88-vdW": 0.07, "HSE06-D3(BJ)": -0.06, "spread": "0.31 eV (238%)"}, "desorption_barrier_of_the_by_product_eV": "The products lie under 0.1 eV higher apart than where the path ended, which may be a strained state.", "vibrations": "calculated and estimated", "log10_prefactor_per_second_at_400_C": 12.0, "notes_on_the_results": {"doubts": ["Its saddle wasn't followed down to the reactants and the products."]}}, "other_reactions": [{"equation": "[C₇H₅O₂]* + MoO₂Cl₂ → Cl* + [C₇H₅O₂]MoO₂Cl, where the inhibitor's group is in square brackets", "doubts": ["Some of these results are doubtful; see the notes after them."], "r²SCAN+rVV10": {"reaction_energy_with_the_by_product_in_the_gas_eV": 0.54}, "notes_on_the_results": {"doubts": ["Its saddle wasn't followed down to the reactants and the products."]}}]}}, "comparison": {"about": "These are calculated steps on ideal slabs, and no forecast of whether or where a film grows, even where the methods agree. A rule that we built on such steps called 22 of 50 published cases of selective deposition rightly (44%), where always saying “no selectivity” gets 25. What follows comes from the same states as the rates above. The precursor's uptake is how often an empty site gains it for at least a second. Where the bound molecule stays that long, every collision is assumed to count, less any that a calculated saddle before that state turns back. Otherwise it's the collisions times the chance of its likeliest reaction that leaves its central atom there. It has a range where a product can fall back or carry that atom off, or where the whole molecule, if it ignored its neighbours, would fill most sites but leaves within a second, as the further step that uses that state up takes a second or no time. Where r²SCAN+rVV10 has a by-product leave within that second, its calculated exit is the further step, and gives no range. By our own criterion the inhibitor stays where a lone molecule takes the layer's form within 100 s at 100 Pa, and then can't return to the gas within a second. A form that loses an H to a metal, or an acidic one to a bare metallic nitride's N or a metal's adsorbed O (whose hop to the metal is assumed), stays instead unless it's over 0.2 eV uphill in free energy, with that H adsorbed or gone as H₂ at 0.1 Pa, and always where we lack the H's energy. The layer is then taken to be complete, unless heat removes one of its molecules, or takes one over the top of a scission on a metal (other than a β hydrogen's), within a second, which may only thin it, and the precursor then has no rate. Nor has it where a form that wouldn't last crosses such a top, or loses one of two fragments other than H, sooner than it returns to the gas. Otherwise, where no form stays the surface is taken to be clean, though a few molecules may still break there, and where only another form does, whose layer wasn't calculated, the precursor has no rate. A layer is full by our own cut-off on what a further molecule gains, and a missing molecule's site is as it was before the inhibitor came. Further bonds, cross-links and reactions of a molecule's leftover ligands are left out, and only a few sorts of loss were searched. A form that has given off a by-product is assumed not to return, though on a hydroxylated oxide it might, by taking a neighbouring OH's proton.", "the_inhibitor's_fate": {"Mo(110)": {"note": "These leave out its decomposition, which has no calculated rate.", "r²SCAN+rVV10": ["stays unless it decomposes", "stays unless it decomposes", "stays unless it decomposes"], "rev-vdW-DF2": ["stays unless it decomposes", "stays unless it decomposes", "stays unless it decomposes"], "optB88-vdW": ["stays unless it decomposes", "stays unless it decomposes", "stays unless it decomposes"]}, "Si₃N₄": {"r²SCAN+rVV10": ["stays", "stays", "stays"], "rev-vdW-DF2": ["stays", "stays", "stays"], "optB88-vdW": ["stays", "stays", "stays"], "HSE06-D3(BJ)": ["stays", "stays", "stays"], "ωB97M-V": ["stays", "stays", "stays"]}}, "at_400_C": {"the inhibitor": "By r²SCAN+rVV10, on Mo(110) the inhibitor stays unless it decomposes, and on Si₃N₄ it stays. On Mo(110) one more molecule would still lower the free energy, by up to 0.9 eV, so a real layer is probably denser, and may block better. On Mo(110) no rate is given for the layer's loss by heat or H₂. On Si₃N₄ no rate is given for the layer's loss by H₂. The film's own surface is like Mo(110), so in this model further doses of the inhibitor would fare on the film as they do there."}}, "run_times": {"about": "Measured hours of all the calculations that this pair draws on, most of which other records share. A card is a GPU.", "programs": ["dft", "dft", "PET-MAD-S 1.6.0", "simple-dftd3 1.7"], "r²SCAN+rVV10": {"core_hours": 968.64}, "rev-vdW-DF2": {"core_hours": 134.1}, "optB88-vdW": {"core_hours": 128.84}, "HSE06-D3(BJ)": {"core_hours": 84.92, "card_hours": 0.01}, "ωB97M-V": {"core_hours": 108.23, "card_hours": 0.01}, "searches, and other runs": {"core_hours": 419.2, "card_hours": 0.25}}}